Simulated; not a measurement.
{"formula": "CaYCuTe3", "space_group": "P2_1/m", "property": "Bader charges", "method": {"name": "r²SCAN+rVV10, with Bader's analysis of the density", "program": "our DFT code", "known_error": "In our tests on over 100 crystals, our DFT code's and VASP's mean charges of an element differed by 0.01 e in the median, and by about 0.3 e at most, in perchlorates, where our DFT code's match a calculation with all the electrons."}, "notes": ["Sites are numbered by element in the order of the structure's list, and are given only where an element's atoms differ by 0.05 e or more.", "A Bader charge is not an oxidation state: in a salt it's usually smaller, and in an alloy it also counts how the atoms share the space.", "Our own script averages the atoms' charges, and gives any maximum of the density on a bond between two like atoms of a non-metal or metalloid to those atoms.", "The values leave out spin–orbit coupling.", "The remaining notes are on the crystal's structure and ground state.", "r²SCAN+rVV10 puts Cu's and Ag's filled d levels too high, so such a compound's gap is typically 0.6 to 1.1 eV too narrow, and can close."], "values": {"mean_charges_e": {"Ca": 1.48, "Y": 1.85, "Cu": 0.13, "Te": -1.15}, "charges_of_unlike_sites_e": {"Te1": -1.18, "Te2": -1.34, "Te3": -0.94}, "mean_basin_volumes_Å3": {"Ca": 15.1, "Y": 16.0, "Cu": 15.4, "Te": 42.5}}, "structure": {"cell": {"a": 8.533, "b": 4.222, "c": 9.896, "beta": 102.46}, "sites": [["Ca", "2e", 0.1953, 0.25, 0.2737], ["Y", "2e", 0.6775, 0.25, 0.1677], ["Cu", "2e", 0.073, 0.25, 0.579], ["Te", "2e", 0.0748, 0.25, 0.8493], ["Te", "2e", 0.5844, 0.25, 0.8435], ["Te", "2e", 0.7567, 0.25, 0.4793]], "relaxed_in": "r²SCAN+rVV10", "starting_structure": "a calculated one from the Alexandria database"}, "ground_state": {"method": "r²SCAN+rVV10", "program": "our DFT code", "energy_above_hull_meV_per_atom": 18, "magnetic_order": "none"}, "run_times": {"this_property": ["Our DFT code, r²SCAN+rVV10 single point with Bader charges (12 atoms, 120 k-points): 16 s on 16 vCPUs (AMD EPYC)."]}}